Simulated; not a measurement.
{"formula": "C8H8O", "space_group": "P2_1/c", "property": "refractive index and optical absorption", "method": {"name": "r²SCAN+rVV10 by independent particles, moved to HSE06's gap, without excitons, local fields, phonons or spin–orbit coupling", "program": "dft", "known_error": "In our tests on three crystals of molecules or rare-gas atoms the refractive index was 6 to 9% too high, partly because their relaxed cells are denser than the measured ones."}, "notes": ["Local fields, which are strong in a molecule or a molecular ion, would lower the index most along its bonds, and can halve the birefringence, though they hardly changed a carbonate's.", "The onsets rest on HSE06's gap, which is too narrow in such crystals, and leave out excitons, which lower a real edge and so take back much of that error, or reverse it. In our two tests, that gap lay 0.3 and 0.4 eV above the measured edge of absorption.", "The remaining notes are on the crystal's structure and ground state.", "In a crystal of molecules, the gap in r²SCAN+rVV10 was typically 35 to 45% narrower than by G₀W₀ in our tests."], "structure": {"cell": {"a": 8.498, "b": 8.535, "c": 9.062, "beta": 110.51}, "sites": [["C", "4e", 0.0465, 0.1792, 0.1262], ["C", "4e", 0.113, 0.0517, 0.2255], ["C", "4e", 0.1375, 0.7013, 0.4547], ["C", "4e", 0.1556, 0.2087, 0.6027], ["C", "4e", 0.2562, 0.5897, 0.4198], ["C", "4e", 0.2857, 0.0366, 0.2992], ["C", "4e", 0.3276, 0.224, 0.677], ["C", "4e", 0.3934, 0.1485, 0.2753], ["H", "4e", 0.0301, 0.5355, 0.7457], ["H", "4e", 0.1036, 0.1092, 0.5271], ["H", "4e", 0.2301, 0.0315, 0.9428], ["H", "4e", 0.2402, 0.5972, 0.2948], ["H", "4e", 0.3354, 0.5623, 0.8767], ["H", "4e", 0.385, 0.6191, 0.4917], ["H", "4e", 0.4111, 0.1361, 0.6589], ["H", "4e", 0.4715, 0.6384, 0.1667], ["O", "4e", 0.1897, 0.6878, 0.0445]], "relaxed_in": "r²SCAN+rVV10", "starting_structure": "a measured one from the Crystallography Open Database"}, "values": {"refractive_index_at_long_wavelengths": 1.74, "electronic_permittivity": 3.02, "refractive_index_at_589_nm": 1.78, "refractive_index_at_589_nm_by_polarisation": {"at 8° from c": 1.61, "along b": 1.78, "nearly perpendicular to the bc plane": 1.94}, "birefringence_at_long_wavelengths": 0.293, "birefringence_at_589_nm": 0.335, "abbe_number": 24, "onset_of_direct_absorption_at_1_per_μm_eV": 4.45, "onset_above_band_gap_eV": 0.14, "onset_of_direct_absorption_at_10_per_μm_eV": 4.85, "direct_absorption_at_589_nm_per_μm": 0, "efficiency_of_an_ideal_solar_cell_0.5_μm_thick_by_direct_absorption_percent": 0.0}, "ground_state": {"method": "r²SCAN+rVV10", "program": "dft", "energy_above_hull_meV_per_atom": 159, "magnetic_order": "none"}, "notes_on_the_results": {"notes": ["Every transition is moved up by 1.11 eV, which makes the least direct gap 4.31 eV, as in HSE06. That is also its band gap.", "The transition across r²SCAN+rVV10's least direct gap, at Γ, is weak: its Kane energy 2|p|²/m is 0.03 eV, as a mean over polarisations. That is summed over the 2 transitions within about 0.03 eV of the lowest. The first transition at that point whose mean Kane energy is 1 eV or more lies 0.76 eV higher.", "Some polarisation reaches 1 per μm at 4.42 eV, and at 4.79 eV all of them do, a spread of 0.37 eV. The first polarisation lies along b and the last perpendicular to the ab plane, 90° apart.", "Up to 11 eV, the mean ε₂, smoothed by 0.1 eV, has peaks of 7.4 at 5.3 eV, 6.3 at 6.5 eV and 2.2 at 7.6 eV.", "The remaining notes are on the crystal's structure and ground state.", "Its volume ends 6% smaller than in the measured structure from which it began. The calculation leaves out thermal and zero-point expansion."]}, "run_times": {"this_property": ["HSE06 single point with band energies (68 atoms, 12 k-points, bands at 7 k-points): 35 s on 16 vCPUs (AMD EPYC).", "r²SCAN+rVV10 single point with independent-particle optics (68 atoms, 36 k-points, 247 bands, k·p interpolation between the k-points): 53 s on 16 vCPUs (Intel Xeon).", "r²SCAN+rVV10 single point with independent-particle optics (68 atoms, 36 k-points, 1 k-point for the optics, 93 empty bands): 19 s on 16 vCPUs (AMD EPYC).", "Together these used 29 vCPU-minutes."]}}